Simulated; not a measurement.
{"formula": "K3NbO(HF2)F5", "space_group": "C2/c", "property": "infrared spectrum", "method": {"name": "r²SCAN, from the harmonic vibrations at Γ and the Born charges", "program": "dft", "known_error": "In our tests of r²SCAN on 200 measured infrared and Raman lines of 41 crystals, half of the frequencies were within 1.6% and nine in ten within 7%, soft ones worst, but no intensity was compared with a measurement."}, "notes": ["By symmetry, the optical modes are 16Ag + 20Bg, seen in Raman spectra alone; and 18Au + 21Bu, seen in infrared spectra alone.", "Only a few kinds of bond are examined in naming a mode's motion, so it may also stretch others.", "The lines are at their harmonic, transverse frequencies, and a negative one is imaginary. Stability away from Γ wasn't calculated. Intensities are areas, averaged over directions and for a mole of the formula as it's written. A relative one has the largest as 100, and is null where symmetry forbids the line. Brackets give the direction of the field that is absorbed. Only the main shares of the kinetic energy are given.", "The remaining notes are on the crystal's structure and ground state.", "In a wide-gap oxide of Ti, V, Nb, Ta, Mo or W, the gap in r²SCAN is typically 0 to 15% below the measured edge of absorption, by our tests."], "caution": "Some of these results are doubtful; see the notes after them.", "structure": {"cell": {"a": 8.86, "b": 13.758, "c": 6.832, "beta": 92.94}, "sites": [["K", "4e", 0, 0.1459, 0.25], ["K", "8f", 0.2224, 0.3965, 0.2183], ["Nb", "4e", 0, 0.6707, 0.25], ["O", "4e", 0, 0.5438, 0.25], ["H", "4a", 0, 0, 0], ["F", "4e", 0, 0.822, 0.25], ["F", "8f", 0.0341, 0.3128, 0.4691], ["F", "8f", 0.1267, 0.0111, 0.4994], ["F", "8f", 0.2166, 0.3114, 0.8133]], "relaxed_in": "r²SCAN", "starting_structure": "a calculated one from the Materials Project"}, "values": {"infrared_active_lines": 39, "strongest_line_cm-1": null, "as_calculated_for_the_unstable_structure": {"strongest_line_cm-1": 1562, "its_intensity_km_per_mol": 3887, "total_intensity_km_per_mol": 7214, "highest_polar_longitudinal_frequency_cm-1": 1709, "lines": [{"frequency_cm-1": -46, "symmetry": "Bu (⊥ b)", "relative_intensity": 0, "raman_active": false, "kinetic_energy": "F 61%, K 37%"}, {"frequency_cm-1": -35, "symmetry": "Bg", "relative_intensity": null, "raman_active": true, "kinetic_energy": "F 58%, K 37%"}, {"frequency_cm-1": 48, "symmetry": "Ag", "relative_intensity": null, "raman_active": true, "kinetic_energy": "F 59%, Nb 20%, K 18%"}, {"frequency_cm-1": 56, "symmetry": "Bg", "relative_intensity": null, "raman_active": true, "kinetic_energy": "Nb 35%, K 27%, F 24%"}, {"frequency_cm-1": 65, "symmetry": "Au (∥ b)", "relative_intensity": 0, "raman_active": false, "kinetic_energy": "F 69%, K 29%"}, {"frequency_cm-1": 67, "symmetry": "Ag", "relative_intensity": null, "raman_active": true, "kinetic_energy": "F 56%, K 41%"}, {"frequency_cm-1": 69, "symmetry": "Bg", "relative_intensity": null, "raman_active": true, "kinetic_energy": "F 44%, Nb 43%"}, {"frequency_cm-1": 70, "symmetry": "Bu (⊥ b)", "relative_intensity": 1, "raman_active": false, "kinetic_energy": "F 44%, O 26%, K 21%"}, {"frequency_cm-1": 75, "symmetry": "Ag", "relative_intensity": null, "raman_active": true, "kinetic_energy": "F 50%, K 25%, Nb 21%"}, {"frequency_cm-1": 77, "symmetry": "Bu (⊥ b)", "relative_intensity": 0, "raman_active": false, "kinetic_energy": "F 55%, K 29%"}, {"frequency_cm-1": 85, "symmetry": "Bg", "relative_intensity": null, "raman_active": true, "kinetic_energy": "F 70%, O 19%"}, {"frequency_cm-1": 90, "symmetry": "Au (∥ b)", "relative_intensity": 0, "raman_active": false, "kinetic_energy": "F 91%"}, {"frequency_cm-1": 90, "symmetry": "Bg", "relative_intensity": null, "raman_active": true, "kinetic_energy": "K 71%, F 22%"}, {"frequency_cm-1": 90, "symmetry": "Bu (⊥ b)", "relative_intensity": 1, "raman_active": false, "kinetic_energy": "F 60%, K 24%"}, {"frequency_cm-1": 100, "symmetry": "Bu (⊥ b)", "relative_intensity": 0, "raman_active": false, "kinetic_energy": "K 53%, F 32%"}, {"frequency_cm-1": 102, "symmetry": "Bg", "relative_intensity": null, "raman_active": true, "kinetic_energy": "K 65%, F 28%"}, {"frequency_cm-1": 102, "symmetry": "Au (∥ b)", "relative_intensity": 0, "raman_active": false, "kinetic_energy": "K 51%, F 29%, Nb 17%"}, {"frequency_cm-1": 106, "symmetry": "Ag", "relative_intensity": null, "raman_active": true, "kinetic_energy": "F 55%, K 45%"}, {"frequency_cm-1": 109, "symmetry": "Bu (⊥ b)", "relative_intensity": 0, "raman_active": false, "kinetic_energy": "F 47%, K 41%"}, {"frequency_cm-1": 109, "symmetry": "Bg", "relative_intensity": null, "raman_active": true, "kinetic_energy": "F 60%, K 31%"}, {"frequency_cm-1": 112, "symmetry": "Au (∥ b)", "relative_intensity": 2, "raman_active": false, "kinetic_energy": "K 70%, F 25%"}, {"frequency_cm-1": 122, "symmetry": "Bg", "relative_intensity": null, "raman_active": true, "kinetic_energy": "K 59%, F 24%, O 16%"}, {"frequency_cm-1": 123, "symmetry": "Ag", "relative_intensity": null, "raman_active": true, "kinetic_energy": "K 70%, F 27%"}, {"frequency_cm-1": 126, "symmetry": "Bu (⊥ b)", "relative_intensity": 0, "raman_active": false, "kinetic_energy": "F 50%, K 40%"}, {"frequency_cm-1": 132, "symmetry": "Bg", "relative_intensity": null, "raman_active": true, "kinetic_energy": "K 47%, F 44%"}, {"frequency_cm-1": 134, "symmetry": "Au (∥ b)", "relative_intensity": 0, "raman_active": false, "kinetic_energy": "K 70%, F 29%"}, {"frequency_cm-1": 137, "symmetry": "Bg", "relative_intensity": null, "raman_active": true, "kinetic_energy": "F 58%, K 40%"}, {"frequency_cm-1": 141, "symmetry": "Au (∥ b)", "relative_intensity": 1, "raman_active": false, "kinetic_energy": "K 70%, F 29%"}, {"frequency_cm-1": 141, "symmetry": "Bu (⊥ b)", "relative_intensity": 1, "raman_active": false, "kinetic_energy": "F 56%, K 37%"}, {"frequency_cm-1": 144, "symmetry": "Ag", "relative_intensity": null, "raman_active": true, "kinetic_energy": "K 74%, F 25%"}, {"frequency_cm-1": 149, "symmetry": "Bu (⊥ b)", "relative_intensity": 0, "raman_active": false, "kinetic_energy": "K 54%, F 41%"}, {"frequency_cm-1": 156, "symmetry": "Bg", "relative_intensity": null, "raman_active": true, "kinetic_energy": "F 48%, K 46%"}, {"frequency_cm-1": 167, "symmetry": "Bu (⊥ b)", "relative_intensity": 0, "raman_active": false, "kinetic_energy": "F 65%, K 20%"}, {"frequency_cm-1": 174, "symmetry": "Bu (⊥ b)", "relative_intensity": 4, "raman_active": false, "kinetic_energy": "F 51%, K 43%"}, {"frequency_cm-1": 176, "symmetry": "Au (∥ b)", "relative_intensity": 1, "raman_active": false, "kinetic_energy": "F 71%, K 28%", "motion": "shifts HF₂ groups"}, {"frequency_cm-1": 179, "symmetry": "Ag", "relative_intensity": null, "raman_active": true, "kinetic_energy": "K 86%"}, {"frequency_cm-1": 179, "symmetry": "Bg", "relative_intensity": null, "raman_active": true, "kinetic_energy": "F 63%, K 27%"}, {"frequency_cm-1": 197, "symmetry": "Au (∥ b)", "relative_intensity": 0, "raman_active": false, "kinetic_energy": "F 94%"}, {"frequency_cm-1": 200, "symmetry": "Bu (⊥ b)", "relative_intensity": 2, "raman_active": false, "kinetic_energy": "F 70%, K 26%", "motion": "shifts HF₂ groups"}, {"frequency_cm-1": 201, "symmetry": "Ag", "relative_intensity": null, "raman_active": true, "kinetic_energy": "F 78%, K 22%"}, {"frequency_cm-1": 204, "symmetry": "Ag", "relative_intensity": null, "raman_active": true, "kinetic_energy": "F 83%, K 17%"}, {"frequency_cm-1": 218, "symmetry": "Bg", "relative_intensity": null, "raman_active": true, "kinetic_energy": "F 77%, K 20%", "motion": "turns HF₂ groups"}, {"frequency_cm-1": 219, "symmetry": "Au (∥ b)", "relative_intensity": 0, "raman_active": false, "kinetic_energy": "F 63%, K 35%", "motion": "shifts HF₂ groups"}, {"frequency_cm-1": 231, "symmetry": "Bu (⊥ b)", "relative_intensity": 1, "raman_active": false, "kinetic_energy": "F 57%, Nb 27%"}, {"frequency_cm-1": 245, "symmetry": "Au (∥ b)", "relative_intensity": 0, "raman_active": false, "kinetic_energy": "F 99%"}, {"frequency_cm-1": 252, "symmetry": "Bu (⊥ b)", "relative_intensity": 3, "raman_active": false, "kinetic_energy": "F 57%, Nb 25%"}, {"frequency_cm-1": 253, "symmetry": "Bg", "relative_intensity": null, "raman_active": true, "kinetic_energy": "F 66%, Nb 17%"}, {"frequency_cm-1": 253, "symmetry": "Ag", "relative_intensity": null, "raman_active": true, "kinetic_energy": "F 98%"}, {"frequency_cm-1": 268, "symmetry": "Bg", "relative_intensity": null, "raman_active": true, "kinetic_energy": "F 51%, O 24%, Nb 18%"}, {"frequency_cm-1": 275, "symmetry": "Ag", "relative_intensity": null, "raman_active": true, "kinetic_energy": "F 70%, Nb 22%"}, {"frequency_cm-1": 281, "symmetry": "Bu (⊥ b)", "relative_intensity": 0, "raman_active": false, "kinetic_energy": "F 64%, O 34%"}, {"frequency_cm-1": 282, "symmetry": "Au (∥ b)", "relative_intensity": 0, "raman_active": false, "kinetic_energy": "F 71%, Nb 22%"}, {"frequency_cm-1": 295, "symmetry": "Bg", "relative_intensity": null, "raman_active": true, "kinetic_energy": "F 51%, O 45%"}, {"frequency_cm-1": 301, "symmetry": "Bg", "relative_intensity": null, "raman_active": true, "kinetic_energy": "F 70%, O 28%"}, {"frequency_cm-1": 303, "symmetry": "Bu (⊥ b)", "relative_intensity": 0, "raman_active": false, "kinetic_energy": "F 60%, O 39%"}, {"frequency_cm-1": 419, "symmetry": "Au (∥ b)", "relative_intensity": 6, "raman_active": false, "kinetic_energy": "F 89%"}, {"frequency_cm-1": 421, "symmetry": "Ag", "relative_intensity": null, "raman_active": true, "kinetic_energy": "F 91%"}, {"frequency_cm-1": 490, "symmetry": "Ag", "relative_intensity": null, "raman_active": true, "kinetic_energy": "F 100%"}, {"frequency_cm-1": 507, "symmetry": "Bu (⊥ b)", "relative_intensity": 15, "raman_active": false, "kinetic_energy": "F 73%, Nb 27%"}, {"frequency_cm-1": 507, "symmetry": "Au (∥ b)", "relative_intensity": 0, "raman_active": false, "kinetic_energy": "F 100%"}, {"frequency_cm-1": 512, "symmetry": "Bg", "relative_intensity": null, "raman_active": true, "kinetic_energy": "F 71%, Nb 28%"}, {"frequency_cm-1": 526, "symmetry": "Bu (⊥ b)", "relative_intensity": 16, "raman_active": false, "kinetic_energy": "F 74%, Nb 26%"}, {"frequency_cm-1": 552, "symmetry": "Bg", "relative_intensity": null, "raman_active": true, "kinetic_energy": "F 71%, Nb 29%"}, {"frequency_cm-1": 576, "symmetry": "Au (∥ b)", "relative_intensity": 3, "raman_active": false, "kinetic_energy": "F 94%"}, {"frequency_cm-1": 586, "symmetry": "Ag", "relative_intensity": null, "raman_active": true, "kinetic_energy": "F 94%"}, {"frequency_cm-1": 658, "symmetry": "Bg", "relative_intensity": null, "raman_active": true, "kinetic_energy": "F 100%", "motion": "stretches H–F symmetrically"}, {"frequency_cm-1": 661, "symmetry": "Ag", "relative_intensity": null, "raman_active": true, "kinetic_energy": "F 100%", "motion": "stretches H–F symmetrically"}, {"frequency_cm-1": 907, "symmetry": "Au (∥ b)", "relative_intensity": 13, "raman_active": false, "kinetic_energy": "O 86%", "motion": "stretches Nb–O"}, {"frequency_cm-1": 918, "symmetry": "Ag", "relative_intensity": null, "raman_active": true, "kinetic_energy": "O 85%", "motion": "stretches Nb–O"}, {"frequency_cm-1": 1147, "symmetry": "Bu (⊥ b)", "relative_intensity": 2, "raman_active": false, "kinetic_energy": "H 97%", "motion": "bends HF₂ groups"}, {"frequency_cm-1": 1179, "symmetry": "Au (∥ b)", "relative_intensity": 2, "raman_active": false, "kinetic_energy": "H 96%", "motion": "bends HF₂ groups"}, {"frequency_cm-1": 1362, "symmetry": "Bu (⊥ b)", "relative_intensity": 2, "raman_active": false, "kinetic_energy": "H 98%", "motion": "bends HF₂ groups"}, {"frequency_cm-1": 1368, "symmetry": "Au (∥ b)", "relative_intensity": 0, "raman_active": false, "kinetic_energy": "H 98%", "motion": "bends HF₂ groups"}, {"frequency_cm-1": 1419, "symmetry": "Au (∥ b)", "relative_intensity": 3, "raman_active": false, "kinetic_energy": "H 98%", "motion": "stretches H–F antisymmetrically"}, {"frequency_cm-1": 1562, "symmetry": "Bu (⊥ b)", "relative_intensity": 100, "raman_active": false, "kinetic_energy": "H 97%", "motion": "stretches H–F antisymmetrically"}]}}, "ground_state": {"method": "r²SCAN", "program": "dft", "energy_above_hull_meV_per_atom": 16, "magnetic_order": "none"}, "notes_on_the_results": {"notes": ["No line or strength counts as a value, since the structure is unstable.", "The Born charges, as means over directions and each element's atoms, are 1.21 for K, 4.54 for Nb, −1.42 for O, 0.92 for H and −1.09 for F. A line's dipole needn't follow from the mean Born charges, since their principal values run from −2.56 to −0.82 for O, from 0.35 to 2.00 for H and from −1.98 to −0.61 for F.", "An imaginary frequency means that in r²SCAN the crystal would distort along that vibration. Moving the atoms along the vibration at 46i cm⁻¹ would lower the space group to Cc.", "A proton lies in a short hydrogen bond, which harmonic vibrations describe poorly."]}, "run_times": {"this_property": ["r²SCAN DFPT Γ-point phonons, permittivity and Born charges with their ground state (26 atoms, 24 k-points, further k-points of its own for the field's response): 58 s on 16 vCPUs (AMD EPYC)."]}}